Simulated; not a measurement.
{"formula": "CoSbS", "space_group": "Pbca", "property": "Seebeck coefficient against doping and temperature", "of": {"carriers": "electrons"}, "method": {"name": "Boltzmann equation at a constant relaxation time, on HSE06's bands with spin–orbit coupling, as our own script fitted them to its levels and r²SCAN's", "program": "The DFT code and BoltzTraP2 26.3.1", "known_error": "In our tests on 16 doped crystals with gaps under 1 eV in r²SCAN, it missed 66 measured coefficients by 20 μV/K in the median, and nine in ten by under 70."}, "notes": ["BoltzTraP2 interpolated the bands from 483 k-points that symmetry leaves distinct, and misses further points near the edges by about 2 meV.", "Each mass is that of one parabolic band with as many electrons and the same conductivity or Seebeck coefficient. Those are of the electrons alone, and count the undoped crystal's own among them.", "The values without an axis are for grains of all orientations side by side.", "While one sign of carrier conducts, the coefficient depends on how the relaxation time changes with energy, and not on its length. The second set of values has scattering in proportion to the density of states, which in doped crystals missed measurements by more, nearly always falling short, and sometimes had the wrong sign.", "Doping only moves the Fermi level in the static crystal's bands, which is crude at 10²¹ per cm³. Phonon drag and polarons are left out, and whether the crystal can be so doped or so heated isn't calculated."], "caution": "Some of these results are doubtful; see the notes after them.", "structure": {"cell": {"a": 5.822, "b": 5.947, "c": 11.643}, "sites": [["Co", "8c", 0.0138, 0.166, 0.1155], ["Sb", "8c", 0.1195, 0.0499, 0.3201], ["S", "8c", 0.1319, 0.6883, 0.5652]], "relaxed_in": "r²SCAN", "starting_structure": "a measured one from the Crystallography Open Database"}, "values": {"net_doping_per_cm3": [1e+18, 1e+19, 1e+20, 1e+21], "seebeck_coefficient_microvolt_per_K": {"300 K": [-656, -459, -270, -121], "600 K": [-768, -570, -374, -188], "900 K": [-756, -614, -417, -222]}, "seebeck_coefficient_with_scattering_by_density_of_states_microvolt_per_K": {"300 K": [-573, -376, -191, -81], "600 K": [-693, -495, -301, -134], "900 K": [-646, -553, -358, -173]}, "seebeck_coefficient_by_axis_microvolt_per_K": {"a": {"300 K": [-657, -460, -272, -123], "600 K": [-768, -570, -373, -186], "900 K": [-774, -609, -412, -215]}, "b": {"300 K": [-646, -449, -261, -120], "600 K": [-764, -566, -370, -187], "900 K": [-762, -617, -420, -226]}, "c": {"300 K": [-666, -468, -275, -118], "600 K": [-774, -576, -379, -194], "900 K": [-710, -624, -427, -233]}}, "conductivity_over_relaxation_time_1e18_per_ohm_m_s": {"300 K": [0.015, 0.15, 1.5, 16], "600 K": [0.016, 0.16, 1.6, 16], "900 K": [0.016, 0.16, 1.6, 15]}, "conductivity_over_relaxation_time_by_axis_1e18_per_ohm_m_s": {"a": {"300 K": [0.024, 0.24, 2.4, 26], "600 K": [0.025, 0.25, 2.5, 26], "900 K": [0.025, 0.24, 2.4, 24]}, "b": {"300 K": [0.012, 0.12, 1.2, 12], "600 K": [0.012, 0.12, 1.2, 12], "900 K": [0.013, 0.12, 1.2, 12]}, "c": {"300 K": [0.0092, 0.092, 0.95, 10], "600 K": [0.01, 0.1, 1.0, 11], "900 K": [0.011, 0.1, 1.0, 10]}}, "undoped_seebeck_coefficient_microvolt_per_K": {"900 K": 208}, "undoped_seebeck_coefficient_with_scattering_by_density_of_states_microvolt_per_K": {"900 K": 465}, "undoped_seebeck_coefficient_by_axis_microvolt_per_K": {"a": {"900 K": -36}, "b": {"900 K": 197}, "c": {"900 K": 468}}, "undoped_conductivity_over_relaxation_time_1e18_per_ohm_m_s": {"900 K": 0.0057}, "undoped_conductivity_over_relaxation_time_by_axis_1e18_per_ohm_m_s": {"a": {"900 K": 0.0066}, "b": {"900 K": 0.0041}, "c": {"900 K": 0.0064}}, "undoped_carriers_of_each_sign_per_cm3": {"900 K": 1.4e+17}, "fermi_level_above_the_conduction_band_bottom_eV": {"300 K": [-0.13, -0.07, 0.0, 0.1], "600 K": [-0.31, -0.2, -0.07, 0.07], "900 K": [-0.53, -0.35, -0.17, 0.03]}, "conductivity_mass_in_electron_masses": {"300 K": [1.9, 1.9, 1.9, 1.8], "600 K": [1.8, 1.8, 1.8, 1.7], "900 K": [1.8, 1.8, 1.8, 1.8]}, "seebeck_mass_in_electron_masses": {"300 K": [3.5, 3.5, 3.7, 4.6], "600 K": [4.2, 4.2, 4.2, 4.3], "900 K": [4.0, 4.0, 4.0, 3.9]}, "highest_power_factor_over_relaxation_time_1e10_W_per_m_K2_s": {"300 K": 23, "600 K": 58, "900 K": 76}, "doping_at_that_power_factor_per_cm3": {"300 K": 1e+21, "600 K": 1e+21, "900 K": 1e+21}, "seebeck_coefficient_at_that_power_factor_microvolt_per_K": {"300 K": -121, "600 K": -188, "900 K": -222}, "gap_of_these_bands_eV": 1.32}, "ground_state": {"method": "r²SCAN", "program": "dft", "energy_above_hull_meV_per_atom": 0, "magnetic_order": "none"}, "notes_on_the_results": {"notes": ["The bands are r²SCAN's, corrected by a fit to HSE06's own levels at 59 k-points. Near the edges the fit misses a point that is left out of it by about 23 meV, on average.", "The bands have a gap of 1.32 eV, against a gap of 0.65 eV in r²SCAN with spin–orbit coupling.", "Within 0.3 eV of their bottom, the conduction bands have minima at Γ (one valley), at Γ (one valley, 0.03 eV higher), at Γ (one valley, 0.05 eV higher), at the zone-boundary point k = (0, 0.5, 0) (one valley, 0.12 eV higher) and further off at other points. Here k is in the reciprocal axes of the conventional cell. Near the valence band's top the fit misses one of HSE06's own levels by 65 meV. Near the conduction band's bottom the fit misses one of HSE06's own levels by 140 meV, so a valley there may be only the fit's, and the electrons' masses and coefficients may be well off. Valleys with a barrier of under 15 meV between them count as one.", "The undoped crystal's own electrons and holes change the coefficient by 10 μV/K or more up to 10¹⁸ per cm³ at 900 K, and the second set's often at heavier doping and lower temperature too. Those values hang on the gap, and on giving electrons and holes the same relaxation time.", "The undoped values hang on the gap, and the coefficient above all on the assumption that electrons and holes have the same relaxation time. At 300 and 600 K the gap is too wide for the sums to give them.", "The highest power factor is sought among the dopings of 10¹⁷ to 10²¹ per cm³ that give the coefficient the carriers' own sign, and leave the Fermi level within 0.5 eV of the gap. At 300, 600 and 900 K it is still rising at one of those limits.", "The remaining notes are on the crystal's structure and ground state.", "Without spin–orbit coupling, a narrow gap in r²SCAN of a compound of Sb, Te, Hg or Tl can be too wide as well as too narrow."]}, "run_times": {"this_property": ["r²SCAN+SOC single point with band energies, 15 runs (24 atoms, 48 k-points): from 28 s (bands at 5 k-points) to 75 s (bands at 42 k-points) on 16 vCPUs (AMD EPYC), summing to 15 min.", "Gaussian-process model of a hybrid's correction to the bands, 5 runs: 2 to 5 s each on 4 vCPUs (AMD EPYC), summing to 18 s.", "HSE06+SOC single point with band energies, 9 runs (24 atoms, 8 k-points, bands at 6 k-points, light settings): 2.0 to 3.0 min each on 32 vCPUs (AMD EPYC), summing to 21 min.", "BoltzTraP2, band interpolation and Boltzmann transport (24 atoms, 18 bands, 483 irreducible k-points): 12 s on 4 vCPUs (AMD EPYC).", "BoltzTraP2, band interpolation and search for valleys (24 atoms, 18 bands, 483 irreducible k-points): 9 s on 4 vCPUs (AMD EPYC).", "Together these used 15 vCPU-hours."]}}